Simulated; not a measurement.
{"formula": "MnCo2ZnC", "space_group": "P4/mmm", "property": "magnetic moments under pressure", "method": {"name": "r²SCAN, from cells of slightly less and more volume with the shape and atoms relaxed, at 0 K", "program": "dft", "known_error": "In our tests of r²SCAN on three strongly magnetic metals, the net moment's fall with pressure was within 12% of the measured one in two of them, but three times too small in YFe₂, and in 29 crystals whose d ln m/d ln V was 1 or more, another meta-GGA found no magnetic order in half, and typically differed by a factor of two in the rest."}, "notes": ["The remaining notes are on the crystal's structure and ground state.", "r²SCAN puts the magnetic metals Cr, Fe and Co too low in energy beside many of their compounds, so one that has been made can seem unstable, most of all where that element is among its competing phases.", "r²SCAN can give a metal moments that are too large, or that the real one lacks, and can choose the wrong order."], "values": {"log_moment_slope_with_log_volume": 1.14, "hydrostatic_bulk_modulus_GPa": 163}, "structure": {"cell": {"a": 3.76, "c": 3.91}, "sites": [["Mn", "1a", 0, 0, 0], ["Co", "2e", 0, 0.5, 0.5], ["Zn", "1c", 0.5, 0.5, 0], ["C", "1b", 0, 0, 0.5]], "relaxed_in": "r²SCAN", "starting_structure": "a calculated one from the Alexandria database"}, "ground_state": {"method": "r²SCAN", "program": "dft", "energy_above_hull_meV_per_atom": 131, "magnetic_order": "ferromagnetic"}, "notes_on_the_results": {"notes": ["With 2% less and more volume (steps of 0.02 in ln V), and the shape and atoms relaxed, in the same magnetic order, the pressure changes by +3.54 and −2.98 GPa, which is a bulk modulus of 163 GPa. Each 1% of volume changes a by 0.28% and c by 0.45%.", "The integral of the spin density's size, which is 1.31 μB per atom, changes by −2.01% when squeezed and by +2.57% when stretched, so d ln m/d ln V is 1.14. The net moment changes by −0.119 and +0.169 μB per formula unit."]}, "run_times": {"this_property": ["r²SCAN relaxation in a fixed cell, 7 runs (5 atoms, 1,568 k-points, spin-polarised, 1 step): 7 to 10 s each on 16 vCPUs (AMD EPYC), summing to 61 s."]}}